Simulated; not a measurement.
{"formula": "CuNbO3", "space_group": "C2/m", "property": "point defect", "of": {"defect": "Tb on Cu's site", "site": ["Cu", "4g", 0, 0.1536, 0]}, "method": {"name": "r²SCAN supercell at one k-point, searched from several starting structures in PBEsol, corrected for its size, and set against HSE06's band edges, with the 4f electrons of Tb held in the core, as many as Tb³⁺ has", "program": "VASP 6.6.1, with our DFT code for the band edges and the permittivity, and pydefect 0.10.1 for the correction", "known_error": "This sort of defect wasn't checked systematically, but donors' levels deeper than 0.1 eV were 0.4 eV from measured ones on average, and anion vacancies' 0.6 eV; any level at which the 4f shell of Tb gains or loses an electron is missing, and so is any charge that needs one; formation energies were 0.5 eV off for Schottky and Frenkel pairs, nearly all in halides, and a like calculation of neutral oxygen vacancies was 0.8 eV off."}, "notes": ["The 4f electrons of Tb are held in the core, so any band edge, level or trapping that they would bring is left out.", "Only the nearest neighbours are listed, so longer bonds may be left out.", "The remaining notes are on the crystal's structure and ground state.", "r²SCAN binds monovalent Cu in oxides too weakly against divalent Cu and the metal, by about 0.1 eV for each Cu atom in our test against measurement. So it makes Cu₂O unstable against CuO and Cu, though the real one is stable.", "r²SCAN puts Cu's and Ag's filled d levels too high, so such a compound's gap is typically 0.8 to 1.5 eV too narrow, and can close."], "caution": "Some of these results are doubtful; see the notes after them.", "structure": {"cell": {"a": 9.545, "b": 8.549, "c": 6.746, "beta": 90.47}, "sites": [["Cu", "4g", 0, 0.1536, 0], ["Cu", "4i", 0.2184, 0, 0.2057], ["Nb", "4h", 0, 0.2015, 0.5], ["Nb", "4i", 0.2519, 0, 0.7297], ["O", "4i", 0.1287, 0, 0.4435], ["O", "4i", 0.3161, 0, 0.9803], ["O", "8j", 0.0956, 0.1636, 0.761], ["O", "8j", 0.131, 0.3381, 0.3913]], "relaxed_in": "r²SCAN", "starting_structure": "a measured one from the Crystallography Open Database"}, "values": {"host_band_gap_eV": 2.21, "stable_charges": [2, 1], "further_charges_may_be_stable": true, "transition_levels": [{"charges": "+2/+1", "above_valence_band_eV": null, "below_conduction_band_eV": null}], "formation_energy_with_fermi_level_at_valence_band_top_eV": {"+2": -0.71, "+1": null}, "formation_energy_with_fermi_level_in_mid_gap_eV": 1.5, "growth_for_these_energies": {"favours_the_defect": "most", "chemical_potentials_from_elements_at_0_K_eV": {"Tb": -8.44, "Cu": 0.0}, "in_equilibrium_with": ["the phases into which the crystal would decompose, in its place", "elemental Cu", "solid Nb₂O₅ from the Materials Project", "solid TbNbO₄ from the Materials Project"]}, "unpaired_electrons_outside_4f_shells": {"+2": 0, "+1": 1}}, "ground_state": {"method": "r²SCAN", "program": "our DFT code", "energy_above_hull_meV_per_atom": 32, "magnetic_order": "none"}, "notes_on_the_results": {"notes": ["Charges from +2 to 0 were calculated, in a supercell of 80 atoms whose images lie 10.9 Å apart. There, at one mean-value k-point, away from Γ, VASP relaxed eight defect structures with PBEsol, and then, with r²SCAN, the best at each charge that the defect held. A relaxation stops, often at its first step in the second functional, once it is predicted to gain under 4 meV more in the first or 8 meV in the second, and that gain is counted. One that runs out of steps may have up to 50 meV left. The size correction (after Kumagai and Oba) uses a static permittivity of 10 to 26 by axis. Of two sites it is on the one that is lowest at a charge of +2, by 0.65 eV in PBEsol. Its other charges were started only there, and on another site its levels may differ.", "Aligned by the mean electrostatic potential, HSE06's valence-band top lies 0.71 eV below r²SCAN's, and its conduction-band bottom 0.26 eV above r²SCAN's, whose gap is 1.24 eV with the supercell's settings. Unless it is said below, a deep level stays put while those edges move, so its depth changes by that edge's shift.", "It isn't known whether the defect can turn negative.", "At a charge of +2, it has 6 O at 2.21 to 2.50 Å, where Cu had 2 O at 1.86 Å, and lies 1.3 Å off the site. At a charge of +1 the defect has the localised electron. 34% of its orbital is on one Nb, with 45% in all on three more Nb, up to 5.7 Å away. The first Nb's 6 bonds to O, of 1.91 to 2.18 Å, change by between −0.02 and +0.05 Å.", "These energies put the crystal 32 meV per atom above its competing phases of other formulas, so it is taken as level with them, which narrows the chemical potentials' range or fixes them.", "The following capture's numbers are only for information, and aren't settled, since the energy of one of its two charges isn't. At a charge of +1 the defect can capture a hole from the valence-band top, which frees 1.66 eV. The atoms then move, by 1.2 amu^½ Å in mass-weighted distance, and give 0.35 eV to phonons, so the emission peaks at 1.32 eV. Of that relaxation, 0.22 eV is the correction for the cell's size, mostly for the ions' polarisation beyond it. The motion and its forces are only those within the cell. By the forces that set off that motion, the phonons' mean energy is 64 meV, and so the Huang–Rhys factor is 5.4. That makes the band 0.35 eV wide at half its height in the cold, and 0.38 eV at 300 K. The two states' parabolas cross 1.3 eV up, which is the classical barrier to capture without light. Any error in HSE06's gap passes into these energies.", "At a charge of +1 the electron is loosely trapped. In our tests such ones came out up to 1.1 eV deeper than in HSE06, so that charge's energy and levels aren't settled. Whether a charge more negative than +1 is stable isn't known, since that turns on an energy that this method can't give.", "These numbers aren't settled, and are only for information. With the Fermi level at the valence-band top, the formation energy came out at 0.96 eV at a charge of +1 and 3.06 eV or less at 0. A bound isn't a run's energy, but that of the next charge with a weakly bound carrier added. A localised carrier's energy is from an orbital of the distorted cell without it, and moves with its band edge from r²SCAN to HSE06. Counted from the valence-band top, the runs put the level (+2/+1) at 1.67 eV.", "O₂ is taken as no richer than at 1000 K and 1 bar, and all else is at 0 K. With the Fermi level less than 0.35 eV above the valence-band top its energy is below zero, so it would form until it had pushed the Fermi level back."]}, "run_times": {"this_property": ["Our DFT code, r²SCAN single point (20 atoms, 36 k-points): 9 s on 4 vCPUs (AMD EPYC).", "Our DFT code, HSE06 single point with band energies (20 atoms, 75 k-points, bands at 5 k-points): 4.6 min on 16 vCPUs (AMD EPYC).", "Our DFT code, r²SCAN single point with band energies (20 atoms, 72 k-points, bands at 4 k-points): 12 s on 4 vCPUs (AMD EPYC).", "Our DFT code, r²SCAN DFPT Γ-point phonons, permittivity and Born charges with their ground state (20 atoms, 96 k-points, further k-points of its own for the field's response): 1.8 min on 16 vCPUs (AMD EPYC).", "pydefect, finite-size charge corrections, 13 runs: 2 to 5 s each on 4 vCPUs, summing to 42 s.", "Its runs, timed or not, include those on the perfect crystal, and any on an element, but not those behind its hull of competing phases."]}}